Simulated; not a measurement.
{"material": "amorphous Ti₀.₈Ho₀.₂O₁.₉ on Si", "family": "amorphous insulators on silicon, germanium and other cubic channels", "design": {"channel": "Si", "host": "Ti", "guest": "Ho", "share": 0.2, "nitrogen": 0}, "what": "one periodic stack of amorphous Ti₀.₈Ho₀.₂O₁.₉ and Si(001), with two interfaces", "formula": "Ho8Ti32O92Si88", "method": "A stack is periodic, with two abrupt interfaces on Si(001), and has no native oxide, interlayer, hydrogen or fixed charge. The insulator has just enough extra anions to take the electrons of the faces' cut bonds. The insulator was melted and quenched between the faces by the learned potential PET-MAD, with every mass set to 25 u, under restraints that keep the channel whole, its back bonds free of anions, the anions apart and the film unpolarised. Then r²SCAN relaxed it for up to about eight steps at one k-point, with the channel's inner planes held, and lined up the two sides by the potentials at their atoms. The insulator's edges are medians over 6 cells of the glass alone, which PET-MAD quenched and r²SCAN relaxed. They are from PBE0 with 1/ε∞ of exact exchange, in one snapshot of PET-MAD's zero-point and 300 K vibrations. The channel's edges are HSE06's at r²SCAN's lattice, with the valence edge raised as spin–orbit coupling raises r²SCAN's. The code is our DFT code, but for the channel's lattice and spin–orbit shift and the glass's ε∞, which are VASP's.", "check_against_measurements": {"summary": "This method failed its check, against internal photoemission from one group on 12 channels and photoemission from seven groups on silicon. Between channels, a change in the insulator's conduction edge over the channel's valence edge was 0.68 eV off (root mean square), where 0.5 was allowed and predicting no change gives 0.70. A change of insulator was 0.69 eV off for electrons, against 0.64, and 0.87 for holes, against 0.92. Without silica, both were about twice as far off as predicting no change. Against internal photoemission, the conduction edges of insulators other than silica lay 0.5 eV too low on silicon, on average, and 0.5 eV too high on germanium. Barriers for holes were 0.7 eV too high on average, and Al₂O₃'s and HfO₂'s on silicon 0.9 to 2.3 eV too high. Nine of the alloy channels weren't compared, SiGe among them. The channel's gap, which the barrier for electrons subtracts, is unchecked, as are the density, the permittivity and the bonds.", "properties": {}}, "known_limit": "Where our DFT code holds a lanthanide's 4f shell in the core, it uses pslibrary's PAW files with an added f projector. That projector was set by agreement with VASP, so a repeat in VASP isn't wholly independent.", "caveats": ["The potential feels no long-range field, and it sets where the ions near the interface end up, and so the interface's dipole. Melting eight pairs again in r²SCAN moved their mean barriers by up to 0.7 eV, and the standard errors leave that out.", "A stack has a gap if r²SCAN gives it over 0.3 eV at its one k-point. The others are averaged in, and the mean is unsound if they are the majority.", "The learned potential treated Ho as Y. DFT has Ho with its 4f shell in the core, so the edges leave out any 4f levels.", "By our own rule, a cell is partly crystallised if its cations' strongest Bragg peak is over half a perfect crystal's. Glassy ones have 0.15 to 0.4 of it, and some lie between.", "The hybrid's gaps of these glasses can miss those of real films by about 2 eV either way. Silica's is 9.9 eV against a measured 8.9 (Afanas'ev and Stesmans, 2000)."], "against_photoemission": "This very pair wasn't compared. In the check's TiO₂ on Si, the barrier for holes is 1.13 eV above one group's measured value. This design may miss by another amount.", "this_stack": {"electron_barrier_ev": null, "hole_barrier_ev": null, "r2scan_gap_at_one_k_point_ev": 0.065}, "mean_of_all_stacks": {"electron_barrier_ev": null, "hole_barrier_ev": null, "percent_with_a_gap": 20.0}, "partly_crystallised": false, "strongest_bragg_peak_of_the_cations": 0.233, "mean_atom_of_the_channel_faces": {"bonds_to_insulator_anions": 2.0, "bonds_to_insulator_cations": 0.0, "bonds_along_the_face": 0.0, "share_with_under_four_bonds": 0.0}, "largest_force_left_ev_angstrom": 0.098, "quench_ps": 14.4, "structure_from_learned_potential": {"lattice_angstrom": [[10.88, 0.0, 0.0], [0.0, 10.88, 0.0], [0.0, 0.0, 30.589]], "sites_fractional": [["Si", 0.9822, 0.9766, 0.4491], ["Si", 0.2808, 0.2605, 0.4531], ["Si", 0.0156, 0.5228, 0.4483], ["Si", 0.2204, 0.7309, 0.4401], ["Si", 0.5205, 0.0173, 0.4514], ["Si", 0.7249, 0.2325, 0.4432], ["Si", 0.4762, 0.4813, 0.4421], ["Si", 0.7586, 0.78, 0.4505], ["Si", 0.1265, 0.37, 0.4071], ["Si", 0.376, 0.1204, 0.404], ["Si", 0.1163, 0.8767, 0.3988], ["Si", 0.3691, 0.6238, 0.3988], ["Si", 0.6217, 0.3755, 0.3991], ["Si", 0.8771, 0.1241, 0.4034], ["Si", 0.6218, 0.8781, 0.4022], ["Si", 0.8676, 0.6289, 0.4049], ["Si", 0.0011, 0.251, 0.3588], ["Si", 0.2502, 0.0, 0.3572], ["Si", 0.9937, 0.7469, 0.3561], ["Si", 0.2446, 0.494, 0.3567], ["Si", 0.4966, 0.2462, 0.3562], ["Si", 0.7501, 0.0011, 0.357], ["Si", 0.4991, 0.7512, 0.3569], ["Si", 0.7509, 0.5018, 0.3573], ["Si", 0.125, 0.125, 0.3112], ["Si", 0.375, 0.375, 0.3112], ["Si", 0.125, 0.625, 0.3112], ["Si", 0.375, 0.875, 0.3112], ["Si", 0.625, 0.125, 0.3112], ["Si", 0.875, 0.375, 0.3112], ["Si", 0.625, 0.625, 0.3112], ["Si", 0.875, 0.875, 0.3112], ["Si", 0.0, 0.0, 0.2668], ["Si", 0.25, 0.25, 0.2668], ["Si", 0.0, 0.5, 0.2668], ["Si", 0.25, 0.75, 0.2668], ["Si", 0.5, 0.0, 0.2668], ["Si", 0.75, 0.25, 0.2668], ["Si", 0.5, 0.5, 0.2668], ["Si", 0.75, 0.75, 0.2668], ["Si", 0.125, 0.375, 0.2223], ["Si", 0.375, 0.125, 0.2223], ["Si", 0.125, 0.875, 0.2223], ["Si", 0.375, 0.625, 0.2223], ["Si", 0.625, 0.375, 0.2223], ["Si", 0.875, 0.125, 0.2223], ["Si", 0.625, 0.875, 0.2223], ["Si", 0.875, 0.625, 0.2223], ["Si", 0.0, 0.25, 0.1778], ["Si", 0.25, 0.0, 0.1778], ["Si", 0.0, 0.75, 0.1778], ["Si", 0.25, 0.5, 0.1778], ["Si", 0.5, 0.25, 0.1778], ["Si", 0.75, 0.0, 0.1778], ["Si", 0.5, 0.75, 0.1778], ["Si", 0.75, 0.5, 0.1778], ["Si", 0.125, 0.125, 0.1334], ["Si", 0.375, 0.375, 0.1334], ["Si", 0.125, 0.625, 0.1334], ["Si", 0.375, 0.875, 0.1334], ["Si", 0.625, 0.125, 0.1334], ["Si", 0.875, 0.375, 0.1334], ["Si", 0.625, 0.625, 0.1334], ["Si", 0.875, 0.875, 0.1334], ["Si", 0.9958, 0.0073, 0.0889], ["Si", 0.2507, 0.2477, 0.0868], ["Si", 0.0007, 0.4994, 0.0865], ["Si", 0.2487, 0.753, 0.0872], ["Si", 0.4977, 0.0013, 0.0874], ["Si", 0.7496, 0.2516, 0.0871], ["Si", 0.4947, 0.5035, 0.0898], ["Si", 0.7584, 0.7433, 0.0896], ["Si", 0.126, 0.3744, 0.0416], ["Si", 0.377, 0.1261, 0.039], ["Si", 0.1219, 0.8857, 0.0449], ["Si", 0.3704, 0.6227, 0.0427], ["Si", 0.6195, 0.3806, 0.0459], ["Si", 0.8765, 0.1312, 0.0404], ["Si", 0.6307, 0.8698, 0.049], ["Si", 0.881, 0.6249, 0.0395], ["Si", 0.0192, 0.24, 0.9928], ["Si", 0.2235, 0.0235, 0.9962], ["Si", 0.9858, 0.7818, 0.9977], ["Si", 0.2644, 0.4816, 0.995], ["Si", 0.4815, 0.2819, 0.9976], ["Si", 0.7667, 0.9754, 0.0035], ["Si", 0.5273, 0.7274, 0.005], ["Si", 0.7253, 0.5173, 1.0], ["Ho", 0.1154, 0.2011, 0.8937], ["O", 0.8756, 0.1408, 0.562], ["Ti", 0.6069, 0.1082, 0.9207], ["O", 0.6254, 0.6252, 0.9861], ["Ti", 0.7979, 0.7143, 0.7145], ["O", 0.0568, 0.797, 0.8666], ["O", 0.8247, 0.7377, 0.7728], ["O", 0.0472, 0.4168, 0.5785], ["O", 0.7971, 0.8547, 0.8483], ["O", 0.4771, 0.5207, 0.8636], ["O", 0.9982, 0.9268, 0.802], ["Ti", 0.3412, 0.0679, 0.7294], ["O", 0.1877, 0.0088, 0.5978], ["Ti", 0.4434, 0.5508, 0.5413], ["O", 0.8713, 0.8664, 0.7024], ["O", 0.1192, 0.6307, 0.4636], ["O", 0.038, 0.3783, 0.7469], ["O", 0.6527, 0.0049, 0.6825], ["Ti", 0.2258, 0.3691, 0.7286], ["O", 0.6599, 0.443, 0.7675], ["O", 0.0582, 0.7721, 0.9512], ["Ti", 0.1879, 0.708, 0.5321], ["O", 0.2488, 0.0202, 0.7743], ["O", 0.6908, 0.7656, 0.4964], ["Ti", 0.6366, 0.0839, 0.7369], ["O", 0.6245, 0.7197, 0.713], ["Ho", 0.1178, 0.6048, 0.8927], ["O", 0.3726, 0.3794, 0.9852], ["O", 0.4707, 0.0176, 0.9065], ["O", 0.2991, 0.2278, 0.6104], ["O", 0.8837, 0.3501, 0.6712], ["O", 0.1847, 0.7965, 0.6569], ["O", 0.0403, 0.6386, 0.8061], ["O", 0.7931, 0.3449, 0.5824], ["O", 0.9816, 0.293, 0.9436], ["O", 0.6015, 0.8838, 0.7874], ["O", 0.6569, 0.2547, 0.7186], ["O", 0.0385, 0.0095, 0.4957], ["O", 0.3764, 0.3768, 0.4564], ["Ho", 0.9951, 0.9732, 0.5633], ["O", 0.393, 0.4056, 0.7322], ["O", 0.5972, 0.1533, 0.5581], ["O", 0.2885, 0.7854, 0.5708], ["O", 0.2957, 0.7438, 0.8956], ["Ti", 0.3999, 0.8708, 0.9179], ["O", 0.0247, 0.5948, 0.6488], ["O", 0.8329, 0.0867, 0.6434], ["O", 0.5479, 0.2398, 0.9528], ["O", 0.2887, 0.305, 0.8814], ["Ti", 0.7429, 0.412, 0.7078], ["O", 0.3373, 0.0243, 0.6671], ["O", 0.2283, 0.342, 0.794], ["O", 0.5203, 0.5411, 0.4879], ["Ti", 0.7383, 0.2222, 0.5445], ["O", 0.2621, 0.5542, 0.837], ["O", 0.2645, 0.5602, 0.5435], ["O", 0.7537, 0.085, 0.7743], ["O", 0.957, 0.4741, 0.4935], ["Ti", 0.9298, 0.778, 0.8167], ["O", 0.0424, 0.3993, 0.863], ["O", 0.3469, 0.5609, 0.6473], ["O", 0.5309, 0.6696, 0.5706], ["O", 0.8607, 0.5489, 0.7158], ["Ti", 0.3906, 0.6721, 0.8493], ["Ti", 0.6416, 0.7837, 0.8335], ["Ho", 0.3989, 0.1324, 0.5526], ["Ho", 0.8519, 0.0573, 0.8368], ["O", 0.7516, 0.3989, 0.8646], ["O", 0.7086, 0.1322, 0.877], ["O", 0.6259, 0.1256, 0.4579], ["Ti", 0.6372, 0.4751, 0.832], ["O", 0.6245, 0.8462, 0.6271], ["O", 0.9914, 0.0273, 0.9041], ["Ti", 0.5049, 0.9369, 0.6581], ["O", 0.871, 0.8762, 0.9885], ["O", 0.4434, 0.9682, 0.5983], ["O", 0.9244, 0.5685, 0.9091], ["O", 0.7957, 0.9086, 0.579], ["O", 0.13, 0.1375, 0.9776], ["O", 0.5148, 0.7923, 0.8746], ["O", 0.1051, 0.788, 0.7387], ["O", 0.2665, 0.789, 0.4865], ["Ti", 0.7882, 0.9148, 0.6395], ["Ti", 0.1735, 0.6722, 0.7717], ["O", 0.8582, 0.5947, 0.5724], ["O", 0.8739, 0.8748, 0.458], ["Ti", 0.0067, 0.4633, 0.6889], ["Ho", 0.2441, 0.4244, 0.6029], ["Ti", 0.289, 0.8855, 0.6157], ["O", 0.4842, 0.978, 0.5013], ["O", 0.4757, 0.1571, 0.7535], ["Ti", 0.2796, 0.6706, 0.6828], ["O", 0.2486, 0.9487, 0.9498], ["O", 0.4693, 0.8077, 0.9653], ["Ti", 0.1719, 0.9261, 0.815], ["O", 0.1809, 0.5555, 0.7233], ["O", 0.0194, 0.1882, 0.8259], ["Ti", 0.2003, 0.1405, 0.6467], ["O", 0.2025, 0.9987, 0.8666], ["O", 0.264, 0.7829, 0.8107], ["O", 0.7717, 0.4367, 0.9587], ["O", 0.4659, 0.9392, 0.7242], ["Ti", 0.5243, 0.3305, 0.7555], ["O", 0.44, 0.4173, 0.5718], ["O", 0.2548, 0.2082, 0.7079], ["O", 0.7657, 0.2906, 0.4905], ["Ti", 0.9392, 0.6921, 0.6111], ["Ti", 0.3494, 0.3999, 0.842], ["Ti", 0.8933, 0.2227, 0.6216], ["O", 0.1018, 0.0258, 0.6891], ["Ti", 0.5053, 0.7823, 0.7502], ["Ti", 0.8703, 0.4224, 0.9097], ["O", 0.1492, 0.3821, 0.6702], ["Ti", 0.046, 0.8796, 0.6882], ["O", 0.052, 0.1875, 0.6235], ["O", 0.352, 0.7068, 0.7357], ["O", 0.7019, 0.6243, 0.8385], ["Ti", 0.9125, 0.4508, 0.5513], ["O", 0.6416, 0.476, 0.6726], ["O", 0.6943, 0.0229, 0.961], ["Ho", 0.5683, 0.6444, 0.6403], ["O", 0.9691, 0.8668, 0.63], ["O", 0.4169, 0.7864, 0.6573], ["O", 0.4994, 0.6843, 0.8008], ["O", 0.2766, 0.2029, 0.5014], ["Ho", 0.6051, 0.8601, 0.5504], ["O", 0.4978, 0.3394, 0.8149], ["O", 0.7972, 0.7093, 0.6474], ["O", 0.0439, 0.7541, 0.5586], ["Ti", 0.0957, 0.9044, 0.9097], ["O", 0.2007, 0.5285, 0.9514], ["Ti", 0.0602, 0.3394, 0.807]]}, "structure_after_r2scan": {"lattice_angstrom": [[10.88, 0.0, 0.0], [0.0, 10.88, 0.0], [0.0, 0.0, 30.589]], "sites_fractional": [["Si", 0.9831, 0.9737, 0.4474], ["Si", 0.288, 0.2564, 0.4537], ["Si", 0.0204, 0.5179, 0.4459], ["Si", 0.2225, 0.7267, 0.4399], ["Si", 0.5302, 0.0116, 0.4512], ["Si", 0.7287, 0.2285, 0.4399], ["Si", 0.4782, 0.48, 0.4407], ["Si", 0.7656, 0.7725, 0.4478], ["Si", 0.1297, 0.3638, 0.4071], ["Si", 0.3796, 0.1149, 0.4054], ["Si", 0.1199, 0.8742, 0.3989], ["Si", 0.3725, 0.6242, 0.3986], ["Si", 0.6237, 0.3743, 0.3984], ["Si", 0.8796, 0.1204, 0.4017], ["Si", 0.6263, 0.8735, 0.4015], ["Si", 0.872, 0.6236, 0.4037], ["Si", 0.0023, 0.25, 0.358], ["Si", 0.2513, 0.9999, 0.3572], ["Si", 0.9951, 0.7467, 0.3558], ["Si", 0.2456, 0.4931, 0.357], ["Si", 0.4959, 0.2444, 0.3565], ["Si", 0.7501, 0.9994, 0.3562], ["Si", 0.5001, 0.7513, 0.3562], ["Si", 0.7511, 0.5011, 0.3563], ["Si", 0.125, 0.125, 0.3112], ["Si", 0.375, 0.375, 0.3112], ["Si", 0.125, 0.625, 0.3112], ["Si", 0.375, 0.875, 0.3112], ["Si", 0.625, 0.125, 0.3112], ["Si", 0.875, 0.375, 0.3112], ["Si", 0.625, 0.625, 0.3112], ["Si", 0.875, 0.875, 0.3112], ["Si", 0.0, 0.0, 0.2668], ["Si", 0.25, 0.25, 0.2668], ["Si", 0.0, 0.5, 0.2668], ["Si", 0.25, 0.75, 0.2668], ["Si", 0.5, 0.0, 0.2668], ["Si", 0.75, 0.25, 0.2668], ["Si", 0.5, 0.5, 0.2668], ["Si", 0.75, 0.75, 0.2668], ["Si", 0.125, 0.375, 0.2223], ["Si", 0.375, 0.125, 0.2223], ["Si", 0.125, 0.875, 0.2223], ["Si", 0.375, 0.625, 0.2223], ["Si", 0.625, 0.375, 0.2223], ["Si", 0.875, 0.125, 0.2223], ["Si", 0.625, 0.875, 0.2223], ["Si", 0.875, 0.625, 0.2223], ["Si", 0.0, 0.25, 0.1778], ["Si", 0.25, 0.0, 0.1778], ["Si", 0.0, 0.75, 0.1778], ["Si", 0.25, 0.5, 0.1778], ["Si", 0.5, 0.25, 0.1778], ["Si", 0.75, 0.0, 0.1778], ["Si", 0.5, 0.75, 0.1778], ["Si", 0.75, 0.5, 0.1778], ["Si", 0.125, 0.125, 0.1334], ["Si", 0.375, 0.375, 0.1334], ["Si", 0.125, 0.625, 0.1334], ["Si", 0.375, 0.875, 0.1334], ["Si", 0.625, 0.125, 0.1334], ["Si", 0.875, 0.375, 0.1334], ["Si", 0.625, 0.625, 0.1334], ["Si", 0.875, 0.875, 0.1334], ["Si", 0.9952, 0.0077, 0.0888], ["Si", 0.2502, 0.2482, 0.0869], ["Si", 0.0003, 0.5002, 0.0866], ["Si", 0.2485, 0.7535, 0.0873], ["Si", 0.4975, 0.0021, 0.0876], ["Si", 0.7489, 0.2526, 0.0871], ["Si", 0.495, 0.5032, 0.0897], ["Si", 0.7578, 0.7448, 0.0898], ["Si", 0.1266, 0.3765, 0.0417], ["Si", 0.3778, 0.1282, 0.0386], ["Si", 0.1215, 0.8863, 0.0447], ["Si", 0.3704, 0.6239, 0.0428], ["Si", 0.6202, 0.3814, 0.0451], ["Si", 0.8747, 0.1319, 0.04], ["Si", 0.6313, 0.8723, 0.0492], ["Si", 0.8808, 0.6272, 0.0397], ["Si", 0.019, 0.2421, 0.994], ["Si", 0.2215, 0.0272, 0.9972], ["Si", 0.9841, 0.7848, 0.998], ["Si", 0.2659, 0.4827, 0.9956], ["Si", 0.4814, 0.2844, 0.9971], ["Si", 0.7662, 0.9762, 0.003], ["Si", 0.528, 0.7292, 0.0067], ["Si", 0.7241, 0.5226, 0.0006], ["Ho", 0.1116, 0.2072, 0.8954], ["O", 0.891, 0.1429, 0.5631], ["Ti", 0.6057, 0.1101, 0.9205], ["O", 0.6244, 0.6291, 0.9851], ["Ti", 0.7983, 0.7204, 0.7151], ["O", 0.0624, 0.8077, 0.8667], ["O", 0.8301, 0.7448, 0.7727], ["O", 0.0719, 0.4467, 0.5775], ["O", 0.7989, 0.86, 0.8495], ["O", 0.4802, 0.5255, 0.8661], ["O", 0.9984, 0.9322, 0.8023], ["Ti", 0.3433, 0.0744, 0.7327], ["O", 0.1745, 0.0203, 0.6021], ["Ti", 0.4584, 0.5359, 0.5424], ["O", 0.8687, 0.8724, 0.7016], ["O", 0.1239, 0.6234, 0.4597], ["O", 0.0401, 0.391, 0.7486], ["O", 0.6577, 0.02, 0.6787], ["Ti", 0.2295, 0.3836, 0.7307], ["O", 0.6617, 0.4465, 0.7696], ["O", 0.0556, 0.7736, 0.9506], ["Ti", 0.2159, 0.7252, 0.5384], ["O", 0.2515, 0.0188, 0.7758], ["O", 0.7006, 0.7497, 0.4943], ["Ti", 0.6363, 0.0915, 0.7354], ["O", 0.6252, 0.7309, 0.7145], ["Ho", 0.1204, 0.6146, 0.8961], ["O", 0.3734, 0.3816, 0.9832], ["O", 0.469, 0.02, 0.9062], ["O", 0.3004, 0.237, 0.6168], ["O", 0.8783, 0.3542, 0.6719], ["O", 0.1868, 0.8056, 0.6561], ["O", 0.0426, 0.6474, 0.8066], ["O", 0.8181, 0.3538, 0.5792], ["O", 0.982, 0.2979, 0.9445], ["O", 0.6019, 0.8887, 0.7919], ["O", 0.6548, 0.2618, 0.7189], ["O", 0.0359, 0.0096, 0.4947], ["O", 0.3769, 0.3783, 0.4555], ["Ho", 0.9983, 0.9697, 0.5612], ["O", 0.3984, 0.4099, 0.7329], ["O", 0.6158, 0.1764, 0.557], ["O", 0.3184, 0.8159, 0.5713], ["O", 0.2968, 0.7482, 0.8972], ["Ti", 0.3984, 0.8754, 0.9207], ["O", 0.0219, 0.5996, 0.6527], ["O", 0.8478, 0.0829, 0.6424], ["O", 0.549, 0.2428, 0.952], ["O", 0.2883, 0.3042, 0.8835], ["Ti", 0.7376, 0.4201, 0.7089], ["O", 0.3269, 0.0263, 0.6721], ["O", 0.2297, 0.3497, 0.7963], ["O", 0.5225, 0.5366, 0.4878], ["Ti", 0.7599, 0.2303, 0.5415], ["O", 0.2635, 0.5571, 0.8419], ["O", 0.2905, 0.5749, 0.5498], ["O", 0.7522, 0.0853, 0.7734], ["O", 0.9627, 0.4728, 0.4923], ["Ti", 0.9307, 0.7832, 0.818], ["O", 0.0465, 0.404, 0.8646], ["O", 0.3559, 0.5746, 0.6489], ["O", 0.5459, 0.653, 0.572], ["O", 0.8583, 0.553, 0.7172], ["Ti", 0.3928, 0.6742, 0.8522], ["Ti", 0.6421, 0.7866, 0.8374], ["Ho", 0.4167, 0.1775, 0.5585], ["Ho", 0.8505, 0.0615, 0.8369], ["O", 0.7564, 0.4025, 0.8645], ["O", 0.7059, 0.1326, 0.8758], ["O", 0.6283, 0.1266, 0.4566], ["Ti", 0.6384, 0.4769, 0.8338], ["O", 0.6228, 0.8537, 0.6249], ["O", 0.9846, 0.0335, 0.9037], ["Ti", 0.5103, 0.9508, 0.6571], ["O", 0.8707, 0.8787, 0.9863], ["O", 0.4431, 0.0048, 0.604], ["O", 0.9257, 0.5754, 0.9071], ["O", 0.8001, 0.9079, 0.577], ["O", 0.1282, 0.1398, 0.9767], ["O", 0.5167, 0.7924, 0.8779], ["O", 0.1039, 0.7938, 0.7373], ["O", 0.2696, 0.7858, 0.4863], ["Ti", 0.7888, 0.918, 0.6377], ["Ti", 0.1753, 0.6846, 0.7724], ["O", 0.8693, 0.6093, 0.5702], ["O", 0.8753, 0.8722, 0.4573], ["Ti", 0.9986, 0.463, 0.6911], ["Ho", 0.2534, 0.4341, 0.6075], ["Ti", 0.2879, 0.91, 0.6184], ["O", 0.5104, 0.9639, 0.5012], ["O", 0.4779, 0.1641, 0.7564], ["Ti", 0.2866, 0.6886, 0.6838], ["O", 0.2469, 0.9523, 0.9504], ["O", 0.468, 0.8137, 0.9677], ["Ti", 0.1689, 0.9314, 0.8188], ["O", 0.202, 0.5666, 0.7275], ["O", 0.0176, 0.1947, 0.8273], ["Ti", 0.1968, 0.1532, 0.6525], ["O", 0.1979, 0.0109, 0.8689], ["O", 0.2615, 0.7892, 0.813], ["O", 0.7724, 0.4456, 0.9582], ["O", 0.4835, 0.9568, 0.7247], ["Ti", 0.5255, 0.3345, 0.7583], ["O", 0.4372, 0.3909, 0.569], ["O", 0.2527, 0.214, 0.712], ["O", 0.781, 0.2855, 0.486], ["Ti", 0.9435, 0.6954, 0.6132], ["Ti", 0.3495, 0.4035, 0.8457], ["Ti", 0.8973, 0.2249, 0.6215], ["O", 0.0887, 0.0362, 0.6899], ["Ti", 0.5097, 0.7955, 0.753], ["Ti", 0.8731, 0.4288, 0.9109], ["O", 0.1554, 0.3978, 0.6739], ["Ti", 0.0421, 0.8871, 0.6882], ["O", 0.0566, 0.2188, 0.6279], ["O", 0.3528, 0.738, 0.7362], ["O", 0.7023, 0.6284, 0.8379], ["Ti", 0.9329, 0.4663, 0.5509], ["O", 0.6381, 0.4877, 0.6737], ["O", 0.6926, 0.0229, 0.9602], ["Ho", 0.5671, 0.6567, 0.6426], ["O", 0.9693, 0.8669, 0.6298], ["O", 0.4196, 0.8005, 0.6578], ["O", 0.4947, 0.6913, 0.8021], ["O", 0.2942, 0.204, 0.5033], ["Ho", 0.6163, 0.8439, 0.5461], ["O", 0.498, 0.3462, 0.8175], ["O", 0.7953, 0.7129, 0.6475], ["O", 0.0662, 0.7606, 0.5618], ["Ti", 0.0903, 0.913, 0.9118], ["O", 0.201, 0.5305, 0.9518], ["Ti", 0.0617, 0.3463, 0.8091]]}, "definitions": "The barrier for holes is the channel's valence edge less the insulator's, and that for electrons is the insulator's conduction edge less the channel's. By our own rule, the glass's valence edge passes over one filled level for every 20 anions, which in oxides usually puts it 0.2 to 0.7 eV under the highest, and with nitrogen can put it further. Its conduction edge passes over up to as many empty levels that are spread over fewer than ten atoms.", "notes_on_the_results": {"why_null": "Most of this design's stacks have no gap, so charge can cross their interfaces and pin the line-up. The mean barriers are left null, as are those of each stack with no gap."}, "run_times": ["r²SCAN and HSE06 on the channel's crystal in our DFT code (8 atoms): 26 s on 16 vCPUs (Intel Xeon).", "melt, quench and vibrations of the glass with PET-MAD, 6 runs (116 atoms): 2,146 to 2,711 s each on 4 vCPUs (AMD EPYC).", "r²SCAN relaxation of the glass in our DFT code, 6 runs (116 atoms): 405 to 907 s each on 16 vCPUs (AMD EPYC, Intel Xeon).", "levels of the glass in our DFT code, once with HSE06 and twice with dielectric-dependent PBE0, 6 runs (116 atoms): 540 to 1,099 s each on 16 vCPUs (AMD EPYC, Intel Xeon).", "melt and quench of the insulator on the channel with PET-MAD, 10 runs (220 atoms): 567 to 1,197 s each on 16 vCPUs (AMD EPYC, Intel Xeon).", "r²SCAN relaxation of the stack in our DFT code, 10 runs (220 atoms): 163 to 429 s each on 16 vCPUs (AMD EPYC, Intel Xeon)."]}